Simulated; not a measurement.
{"formula": "Ti4Ni2O", "space_group": "Fd-3m", "property": "relaxed structure and ground state", "method": {"name": "MS2", "program": "VASP 6.6.1", "in_general": "The crystal is relaxed with density functional theory in VASP, a plane-wave PAW code, using MS2, a meta-GGA functional, with spin. DFT starts from a learned potential's guess (PET-MAD or PET-OMat) where that lies near the starting structure, and from the starting structure too where the guess goes far. A few collinear magnetic orders are tried wherever a moment survives, and the relaxation keeps the starting symmetry unless such an order lowers it. All this is at 0 K, for perfectly ordered crystals, without zero-point energy, spin–orbit coupling, a Hubbard U or long-range dispersion forces. VASP gives the energies, forces and stresses, and our own optimiser moves the atoms and the cell, with the stress corrected for the finite cutoff. In our tests, runs on one structure settled in states up to 0.17 eV per atom apart, and volumes were up to 8% too small.", "caveats": ["In our tests on magnetic metals, MS2's runs in VASP on one structure settled in states up to 0.17 eV per atom apart."]}, "values": {"volume_Å3_per_atom": 12.74, "density_g_per_cm3": 6.05, "formation_energy_eV_per_atom": -1.1, "band_gap_eV": 0.0, "magnetic_order": "ferromagnetic", "net_spin_moment_μB_per_formula_unit": 2.05, "largest_atomic_spin_moment_μB": 0.3}, "structure": {"origin_choice": 2, "cell": {"a": 11.258}, "sites": [["Ti", "16c", 0, 0, 0], ["Ti", "48f", 0.4429, 0.125, 0.125], ["Ni", "32e", 0.2085, 0.2085, 0.2085], ["O", "16d", 0.5, 0.5, 0.5]], "relaxed_in": "MS2", "starting_structure": "a measured one from the Crystallography Open Database", "before_relaxation": {"space_group": "Fd-3m", "origin_choice": 2, "cell": {"a": 11.328}, "sites": [["Ti", "16c", 0, 0, 0], ["Ti", "48f", 0.437, 0.125, 0.125], ["Ni", "32e", 0.209, 0.209, 0.209], ["O", "16d", 0.5, 0.5, 0.5]]}}, "measured": ["Measured at an unlisted temperature: a = 11.328 Å (Transactions of the Metallurgical Society of AIME 227, 674, 1963; COD 1527849). The relaxed volume is 1.8% smaller. In the measured cell, the relaxed fractional coordinates put every atom within 0.07 Å of its measured place."], "notes_on_the_results": {"notes": ["Relaxed Ti₄Ni₂O: space group Fd-3m, 28 atoms in the primitive cell, 12.74 Å³ per atom, 6.05 g/cm³", "Neighbours: Ti1 has 6 Ni at 2.44 Å and 6 Ti at 2.95 Å [icosahedron]. Ti2 has 2 O at 2.09 Å (144° apart), 4 Ni (2 at 2.66 and 2 at 2.95 Å) and 10 Ti (4 at 2.90, 2 at 2.95 and 4 at 3.01 Å). Ni has 9 Ti (3 at 2.44, 3 at 2.66 and 3 at 2.95 Å) and 3 Ni at 2.66 Å. O has 6 Ti at 2.09 Å [OTi₆ octahedron].", "Formation energy: −1.100 eV per atom, from hcp Ti (space group P6_3/mmc), ferromagnetic fcc Ni (space group Fm-3m) and O₂ molecules.", "Magnetism: undecided, since a search that included doubled cells couldn't be completed, and an order in one may lie lower. The results here are for the lowest order that was found without doubling the cell, which is ferromagnetic, with a net moment of 2.05 μB per formula unit (μ₀M = 0.268 T). There too, the lowest states are too close to rank with confidence. The pairs that O bridges at over 140° are Ti–O–Ti at 4.18 Å (180°). The moments within atomic spheres, whose radii are about 0.4 of each atom's shortest bond and so grow with it, are Ti1 0.06, Ti2 0.30, Ni 0.27 μB. DFT often gives a metal weak moments that the real one lacks, so these may not be real.", "This is the lowest state found from five collinear starts (one more did not converge). On the structure relaxed from parallel spins, rougher runs with fewer k-points give the states these energies in meV per magnetic atom, by the share of pairs that are opposed: parallel, 0; all of Ti2–Ti2 at 3.01 Å and all at 4.17 Å (0.1 μB on Ni), +0.7; no moments, +16.7. With each relaxed and with the full k-points, the best other state (all of Ni–Ti2 at 2.95 Å, all of Ti2–Ti2 at 3.01 Å and all at 4.17 Å) lies 0.4 meV per magnetic atom higher. The atoms that count as magnetic here are 3/4 of the Ti and all of the Ni.", "Band gap (MS2): none, so it is a metal. The density of states at the Fermi level, averaged over about 0.1 eV, is 0.79 per eV per atom. Its spin polarisation is 1%, in favour of the minority spin."]}, "run_times": {"this_calculation": ["VASP, MS2 single point, 2 runs (28 atoms, light settings): 19 min (16 k-points, spin-polarised) and 25 min (4×4×4 k-mesh) on 4 vCPUs (Intel Xeon).", "VASP, MS2 single point, 6 runs (28 atoms, spin-polarised): from 18 min (4×4×4 k-mesh, light settings) to 63 min (5×5×5 k-mesh) on 16 vCPUs, summing to 3.5 h.", "The learned potential PET-OMat, finite-difference Hessian to precondition DFT's relaxation, 3 runs (28 atoms): 10 to 12 s each on 4 vCPUs (AMD EPYC), summing to 34 s.", "VASP, MS2 relaxation, 3 runs (28 atoms, spin-polarised): from 1.8 h (5×5×5 k-mesh, 4 steps) to 4.0 h (4×4×4 k-mesh, 8 steps) on 16 vCPUs (AMD EPYC), summing to 7.8 h.", "VASP, MS2 single point, unfinished (56 atoms, 32 k-points, spin-polarised, light settings): 6.0 h on 16 vCPUs (AMD EPYC).", "VASP, MS2 single point with band energies (28 atoms, 5×5×5 k-mesh, bands at 32 k-points, spin-polarised): 64 min on 16 vCPUs (AMD EPYC).", "Together these used 298 vCPU-hours."]}}